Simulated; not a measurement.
{"material": "amorphous SiO₂/largely crystalline HfO₂ with an oxide layer of 75% Sc and 25% Ag", "family": "dipole layers between amorphous silica and largely crystalline hafnia", "design": {"dopant": "Sc", "codopant": "Ag", "share": 25}, "added_cations_1e14_per_cm2": {"Ag": 1.81, "Sc": 5.44}, "method": "Learned potentials made this structure. NEP89 quenched the two films, and PET-MAD relaxed them, and then, with every mass set to 25 u, melted the middle of the stack at 5000 K, held it at 3200 K for 4.5 ps, cooled it to 1400 K in 9 ps and then to 100 K, and relaxed it. r²SCAN at 500 eV (PAW, Γ point, dipole correction) then relaxed it for up to 12 steps, towards 0.12 eV/Å. Atoms tagged 0 stayed where the potentials put them, and those tagged 2 moved as one body. The undoped stacks' and crystalline oxides' values were calculated beforehand in the DFT code, with the same PAW files. A threshold shift is the vacuum step of a blank, which is the same stack with a layer of HfO₂, less this stack's.", "check_against_measurements": "This method missed its check: for six elements, differences between mean shifts were 0.32 V off, where 0.25 was allowed and predicting no change gives 0.44. That supports a large change's direction, and not its size. The other quantities are unchecked. No measured shift was compared for Ag. Measured with Sc alone, in other stacks: −0.05 V for a whole film of its oxide, with fixed charge taken out (Adachi et al., ECS Transactions 11(4), 157, 2007).", "limits": "There is no silicon channel, gate metal or fixed charge, and the layer was put at the interface by hand. The potentials have no explicit long-range electrostatics. PET-MAD's energies favour large dipoles more than r²SCAN's do, so it probably exaggerates differences between layers. The slab's free faces can set its gap. The melt's height is fixed by an assumed volume for each oxide, which the added thickness mostly repeats.", "note": "This is one small glass. Its step scatters from glass to glass by 0.6 to 1.2 V, depending on the layer, so only the mean of many is a prediction. A state's shares are as the DFT code divides it among the atoms, and another division would give other shares.", "zero_of_the_shifts": "The blank only adds HfO₂ to HfO₂, which should shift nothing, yet its vacuum step lies 0.26 ± 0.05 V from that of the stack with no layer, for an unknown cause. So the zero of these shifts is unsure by about that much, and those from the blank were mostly more negative than the measured ones.", "threshold_shift_of_all_cells_V": {"mean": -0.388, "standard_error": 0.074, "cells": 125, "mean_from_the_stack_with_no_layer": -0.122}, "r2SCAN": {"vacuum_step_hafnia_less_silica_eV": -0.782, "slab_gap_eV": 3.426, "highest_filled_state_shares": {"O": 0.4, "Si": 0.01, "Hf": 0.01, "Sc": 0.03, "Ag": 0.56}, "lowest_empty_state_shares": {"O": 0.44, "Si": 0.04, "Hf": 0.22, "Sc": 0.13, "Ag": 0.17}, "threshold_shift_V": -0.216, "largest_force_left_eV_per_angstrom": 0.093, "dopants": {"Ag": {"effective_coordination_number": 2.26, "oxygen_bond_angstrom": 2.19, "share_of_its_oxygens_on_Si": 0.5, "share_of_its_oxygens_on_Hf": 0.0}, "Sc": {"effective_coordination_number": 4.56, "oxygen_bond_angstrom": 2.055, "share_of_its_oxygens_on_Si": 0.46, "share_of_its_oxygens_on_Hf": 0.54}}, "Si_O_Si_bridges": 42, "oxygens_on_one_Si": 12, "O_O_bonds": 0}, "structure_from_the_learned_potentials": {"cell_angstrom": [10.5, 10.5, 29.0], "elements": "O O Si Si Si Si O Si O O O Si O O O O O O O O Si Si Si Si O O O O O O O Si O O O O O O Si O Si O O O Si Si Si Si O O Si Si Si O O O Si O O O O O O Si Si Si O O O O O O Hf O O O Hf O Hf O O Hf Hf O Hf O O O O Hf O Hf Hf O O O O O O O O O O O O O O O O Hf O O Hf Hf O Hf O O O O Hf Hf Hf O Hf Hf Hf Hf O O O O O O Hf O O O O Hf Hf O O Hf O O O O Sc O O Ag O Sc Sc Ag Sc Sc O Sc O O", "tags": "010000111110011101010010010000100010011011011011111011111011000100110000112111222221222122211122112221212111111212222112121212211211222112112121111111111111111111", "positions_angstrom": [[1.488, 1.186, 7.088], [3.513, 1.418, 10.129], [5.208, 3.607, 6.432], [2.001, 6.512, 8.653], [0.108, 1.765, 7.783], [2.524, 10.424, 6.862], [9.074, 2.891, 11.22], [9.762, 1.983, 17.562], [3.099, 1.352, 12.911], [4.658, 9.648, 10.408], [9.085, 2.679, 16.19], [10.142, 4.735, 8.083], [2.964, 9.984, 8.381], [9.118, 7.783, 10.289], [6.422, 7.733, 10.102], [8.855, 7.792, 12.882], [0.076, 7.246, 5.289], [5.639, 4.866, 12.597], [6.92, 10.474, 6.301], [5.278, 8.335, 12.632], [5.449, 0.636, 6.635], [6.545, 5.991, 6.574], [8.268, 4.123, 15.889], [3.738, 6.014, 6.297], [5.057, 3.62, 8.049], [6.783, 3.981, 10.11], [7.717, 6.801, 5.818], [5.443, 2.107, 5.956], [2.614, 6.814, 5.465], [1.752, 9.341, 5.931], [2.276, 7.167, 10.092], [5.653, 4.68, 9.112], [9.348, 0.839, 7.274], [1.266, 7.563, 7.657], [4.555, 5.228, 10.161], [9.539, 5.99, 7.262], [3.376, 6.123, 7.882], [2.303, 8.405, 12.581], [8.327, 4.193, 10.592], [9.103, 8.836, 6.404], [5.77, 8.793, 11.209], [0.108, 1.684, 9.36], [10.342, 3.314, 7.302], [9.956, 0.425, 11.588], [5.954, 4.686, 14.23], [9.23, 7.217, 6.218], [2.852, 2.05, 11.477], [4.282, 4.957, 11.727], [7.638, 4.578, 17.337], [6.58, 6.095, 14.673], [10.301, 1.832, 10.942], [4.172, 0.146, 9.26], [2.023, 7.105, 11.703], [4.549, 4.06, 14.736], [9.1, 4.505, 9.239], [0.48, 6.558, 11.84], [9.394, 6.876, 11.65], [7.96, 9.428, 8.498], [3.479, 3.541, 11.88], [7.27, 9.64, 11.135], [6.523, 4.466, 6.006], [3.907, 4.44, 5.869], [3.986, 0.092, 6.115], [7.791, 8.629, 9.883], [1.427, 7.761, 6.04], [8.323, 10.082, 7.072], [7.154, 3.654, 14.78], [3.186, 6.044, 12.297], [5.176, 6.732, 6.107], [1.083, 5.178, 8.693], [6.45, 5.825, 8.225], [5.37, 0.556, 8.254], [7.355, 0.853, 18.82], [3.443, 7.375, 19.007], [7.519, 4.26, 21.889], [9.715, 7.69, 15.973], [6.047, 9.114, 16.641], [9.126, 5.208, 19.98], [7.52, 8.041, 23.268], [0.524, 6.794, 21.686], [4.019, 4.266, 21.898], [5.77, 5.377, 22.172], [4.017, 8.044, 23.274], [9.268, 0.419, 17.384], [5.77, 0.133, 22.18], [0.519, 4.265, 21.898], [9.269, 1.495, 23.661], [8.746, 2.452, 18.784], [2.268, 1.5, 23.668], [4.019, 2.796, 23.292], [5.769, 1.497, 23.658], [0.361, 6.097, 19.296], [7.821, 8.38, 19.976], [3.677, 1.745, 17.632], [2.269, 9.192, 23.705], [2.269, 3.945, 23.711], [3.783, 9.883, 14.97], [3.444, 5.297, 17.434], [9.266, 3.94, 23.71], [0.522, 9.519, 21.888], [4.012, 1.547, 21.705], [4.21, 9.519, 17.695], [2.268, 6.75, 23.652], [6.183, 2.549, 19.23], [7.518, 1.542, 21.703], [0.594, 4.806, 17.726], [1.321, 9.75, 17.032], [5.869, 5.197, 19.951], [2.193, 7.123, 15.249], [7.491, 4.151, 19.253], [7.323, 0.794, 13.567], [4.007, 6.795, 21.688], [10.112, 8.886, 17.466], [0.521, 8.042, 23.273], [5.771, 9.188, 23.7], [2.269, 0.138, 22.186], [7.519, 9.515, 21.882], [2.424, 2.0, 15.573], [9.678, 10.443, 14.473], [4.017, 9.52, 21.888], [2.891, 0.265, 16.495], [0.519, 2.795, 23.293], [4.164, 1.77, 19.552], [9.27, 6.745, 23.64], [2.285, 3.433, 17.216], [9.269, 5.376, 22.172], [2.269, 5.382, 22.177], [4.175, 9.055, 19.696], [5.655, 0.198, 19.955], [5.772, 3.942, 23.711], [5.885, 8.119, 19.984], [2.871, 0.165, 19.951], [5.767, 6.748, 23.639], [0.521, 1.547, 21.706], [7.519, 2.793, 23.289], [1.054, 7.238, 17.691], [9.657, 7.799, 19.206], [9.268, 9.186, 23.698], [2.06, 5.543, 20.137], [0.64, 6.022, 15.999], [9.271, 0.132, 22.181], [7.504, 8.786, 18.003], [7.517, 6.789, 21.684], [3.911, 5.424, 19.361], [8.557, 5.479, 11.576], [1.708, 4.375, 15.394], [8.657, 10.246, 19.959], [4.844, 7.66, 15.91], [2.896, 3.235, 14.147], [3.231, 3.501, 19.276], [0.811, 2.166, 17.776], [1.237, 10.283, 13.607], [7.342, 9.061, 15.164], [8.146, 7.253, 14.706], [3.215, 7.363, 16.98], [5.206, 0.743, 13.458], [3.77, 8.098, 14.051], [8.114, 0.713, 15.329], [9.263, 5.272, 15.304], [8.662, 10.065, 12.796], [1.255, 2.401, 11.452], [6.596, 0.601, 16.96]]}, "structure_after_r2SCAN": {"cell_angstrom": [10.5, 10.5, 29.0], "elements": "O O Si Si Si Si O Si O O O Si O O O O O O O O Si Si Si Si O O O O O O O Si O O O O O O Si O Si O O O Si Si Si Si O O Si Si Si O O O Si O O O O O O Si Si Si O O O O O O Hf O O O Hf O Hf O O Hf Hf O Hf O O O O Hf O Hf Hf O O O O O O O O O O O O O O O O Hf O O Hf Hf O Hf O O O O Hf Hf Hf O Hf Hf Hf Hf O O O O O O Hf O O O O Hf Hf O O Hf O O O O Sc O O Ag O Sc Sc Ag Sc Sc O Sc O O", "tags": "010000111110011101010010010000100010011011011011111011111011000100110000112111222221222122211122112221212111111212222112121212211211222112112121111111111111111111", "positions_angstrom": [[1.488, 1.186, 7.088], [3.482, 1.429, 10.069], [5.208, 3.607, 6.432], [2.001, 6.512, 8.653], [0.108, 1.765, 7.783], [2.524, 10.424, 6.862], [9.026, 2.804, 11.193], [9.577, 1.82, 17.485], [3.131, 1.29, 12.825], [4.635, 9.661, 10.425], [8.95, 2.563, 16.11], [10.142, 4.735, 8.083], [2.964, 9.984, 8.381], [9.052, 7.681, 10.232], [6.35, 7.711, 9.985], [8.789, 7.711, 12.827], [0.076, 7.246, 5.289], [5.53, 4.697, 12.555], [6.92, 10.474, 6.301], [5.241, 8.166, 12.541], [5.449, 0.636, 6.635], [6.545, 5.991, 6.574], [8.117, 3.995, 15.826], [3.738, 6.014, 6.297], [5.057, 3.62, 8.049], [6.776, 3.953, 10.086], [7.717, 6.801, 5.818], [5.443, 2.107, 5.956], [2.614, 6.814, 5.465], [1.752, 9.341, 5.931], [2.273, 7.174, 10.083], [5.653, 4.68, 9.112], [9.348, 0.839, 7.274], [1.266, 7.563, 7.657], [4.532, 5.209, 10.147], [9.539, 5.99, 7.262], [3.376, 6.123, 7.882], [2.264, 8.398, 12.536], [8.316, 4.129, 10.577], [9.103, 8.836, 6.404], [5.724, 8.719, 11.15], [0.12, 1.676, 9.356], [10.342, 3.314, 7.302], [9.849, 0.29, 11.472], [5.811, 4.522, 14.192], [9.23, 7.217, 6.218], [2.79, 1.999, 11.423], [4.191, 4.899, 11.691], [7.464, 4.435, 17.255], [6.435, 5.932, 14.618], [10.234, 1.724, 10.922], [4.172, 0.146, 9.26], [1.98, 7.084, 11.678], [4.39, 3.934, 14.685], [9.112, 4.492, 9.248], [0.444, 6.526, 11.796], [9.348, 6.806, 11.607], [7.96, 9.428, 8.498], [3.286, 3.545, 11.776], [7.227, 9.544, 11.106], [6.523, 4.466, 6.006], [3.907, 4.44, 5.869], [3.986, 0.092, 6.115], [7.75, 8.571, 9.836], [1.427, 7.761, 6.04], [8.323, 10.082, 7.072], [7.014, 3.487, 14.717], [3.143, 6.03, 12.278], [5.176, 6.732, 6.107], [1.083, 5.178, 8.693], [6.45, 5.825, 8.225], [5.37, 0.556, 8.254], [7.11, 0.623, 18.617], [3.293, 7.205, 18.86], [7.302, 4.084, 21.726], [9.633, 7.59, 15.758], [5.75, 9.163, 16.303], [8.934, 5.026, 19.824], [7.303, 7.865, 23.105], [0.308, 6.618, 21.523], [3.803, 4.09, 21.735], [5.554, 5.2, 22.009], [3.801, 7.868, 23.11], [9.117, 0.254, 17.233], [5.553, -0.044, 22.017], [0.303, 4.089, 21.735], [9.053, 1.319, 23.497], [8.52, 2.25, 18.669], [2.052, 1.324, 23.505], [3.803, 2.62, 23.129], [5.553, 1.321, 23.495], [0.126, 5.969, 19.142], [7.562, 8.251, 19.792], [3.471, 1.578, 17.504], [2.053, 9.016, 23.542], [2.053, 3.768, 23.548], [4.046, 9.821, 14.928], [3.253, 5.141, 17.292], [9.049, 3.764, 23.547], [0.306, 9.343, 21.725], [3.795, 1.371, 21.542], [4.011, 9.363, 17.553], [2.051, 6.574, 23.488], [5.95, 2.36, 19.068], [7.301, 1.366, 21.54], [0.418, 4.696, 17.577], [1.24, 9.608, 16.723], [5.656, 5.013, 19.798], [2.08, 7.011, 15.107], [7.276, 3.937, 19.159], [7.259, 0.724, 13.429], [3.791, 6.619, 21.524], [10.054, 8.769, 17.236], [0.305, 7.866, 23.11], [5.555, 9.012, 23.537], [2.053, -0.038, 22.022], [7.303, 9.339, 21.718], [2.248, 1.876, 15.427], [9.598, 10.429, 14.396], [3.801, 9.343, 21.725], [2.818, 0.149, 16.285], [0.303, 2.619, 23.129], [3.951, 1.62, 19.43], [9.054, 6.569, 23.477], [2.094, 3.281, 17.104], [9.053, 5.2, 22.009], [2.052, 5.206, 22.014], [3.991, 8.899, 19.553], [5.424, 0.042, 19.802], [5.556, 3.766, 23.548], [5.647, 7.959, 20.018], [2.652, -0.007, 19.809], [5.551, 6.572, 23.475], [0.305, 1.371, 21.542], [7.303, 2.617, 23.125], [0.912, 7.136, 17.56], [9.331, 7.622, 18.879], [9.052, 9.009, 23.535], [1.836, 5.403, 19.97], [0.504, 5.9, 15.866], [9.054, -0.044, 22.018], [6.978, 8.935, 17.964], [7.301, 6.612, 21.521], [3.696, 5.259, 19.228], [8.545, 5.392, 11.589], [1.532, 4.257, 15.252], [8.449, 10.089, 19.808], [4.711, 7.5, 15.75], [2.723, 3.15, 14.044], [2.994, 3.34, 19.12], [0.62, 2.036, 17.697], [1.065, 10.032, 13.516], [7.259, 8.935, 15.042], [7.992, 7.115, 14.615], [3.085, 7.198, 16.853], [5.211, 0.903, 13.199], [3.754, 7.96, 13.967], [7.991, 0.711, 15.218], [9.099, 5.148, 15.229], [8.595, 9.949, 12.761], [1.175, 2.24, 11.516], [6.422, 0.616, 16.68]]}, "run_times": ["melt and quench of 2 cells with the learned potential PET-MAD, 64 runs (162 atoms): 1,986 to 4,595 s each on 4 vCPUs (AMD EPYC, Intel Xeon).", "r²SCAN relaxation, 125 runs (162 atoms): 136 to 668 s each on 16 vCPUs (AMD EPYC, Intel Xeon).", "HSE06 single point, 4 runs (162 atoms): 524 to 683 s each on 16 vCPUs (AMD EPYC)."]}